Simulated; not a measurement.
{"property": "core-level binding energies and their shifts (XPS)", "surface": "AlN(10-10), with one NH₂ on each top Al and one H on each top N", "species": "HF (hydrogen fluoride), after a reaction on the surface. It is split into F (with no bond to the surface) and H (bonded to the surface's N). Within the adsorbate 1 F–H bond opened.", "structure_from": "r²SCAN+rVV10 in our DFT code relaxed it, after a search with a learned potential. That search was for the whole adsorbate and met this product on the way, so other products may lie lower, and the barrier to it wasn't calculated. In that functional it lies at -1.12 eV from the clean slab and the free adsorbate.", "series": ["Core levels of the products of the adsorption of the hydrides of C, N, O and F on AlN(10-10), with one NH₂ on each top Al and one H on each top N, changing the element", "Core levels of the products of the adsorption of the hydrogen halides on AlN(10-10), with one NH₂ on each top Al and one H on each top N, changing the halogen", "Core levels of the products of the adsorption of HF on AlN(10-10), changing how the surface is ended"], "slab": "The slab was cut from the bulk crystal, with 4 bilayers and the same ending on its back. That and the lowest 2 bilayers are held. The best arrangements from annealing with the learned potential PET-MAD-S were at most 0.01 eV lower in DFT. Here its cell has 48 Al, 60 N, 37 H and F in all, on 0.93 nm², which makes 1.08 of the added species per nm².", "definition": "A binding energy is the energy that takes one electron out of that atom's core shell, with the other electrons relaxed and the nuclei held, as in the main line of an X-ray photoelectron spectrum (XPS). It counts from the clean face's vacuum level, with the substrate's own lines held where they are on the clean face, as spectra are aligned in practice. A measured spectrum counts from the sample's Fermi level, and so lies several eV lower, so it's the distances between the lines here, the substrate's included, that compare with one. A shift is this line less the other, so that a positive one is a higher binding energy. Its initial-state part is the change in the depth of the shell's Kohn–Sham level without a hole, and its final-state part is the rest, which is negative where the hole is better screened. Satellites, multiplets and vibrations are left out.", "method": "Plane-wave PAW DFT in VASP 6.6.1, in r²SCAN, HSE06 and PBEsol, all on that one structure, with a cutoff of 450 eV, real-space projectors, Gaussian smearing of 0.05 eV, the Γ point, and the Coulomb kernel cut off across the vacuum. The PAW files are Al_GW, N_GW, H and F. Each energy is the difference of two self-consistent total energies, with and without the hole (ΔSCF). The hole is spherical and has no spin, and the rest of the core is frozen. The runs have no spin. The electron leaves the slab. Our own classical correction turns the thin slab, with a hole in every cell, into a thick solid with one hole. It treats the hole as a charge in a layered dielectric (after Komsa and Pasquarello, Phys. Rev. Lett. 110, 095505, 2013), whose permittivity is the slab's own answer to a field in r²SCAN. With a hole the bands' fillings are held, with few or no empty bands, so VASP's warnings of too few bands and of their order are expected. The energy is minimised until a step gains under 3 meV, or for at most 16 steps (twice, if those still gain over 30), in PBEsol from the ground state's orbitals, and then in each other functional from the last one's. That aims at the state which grows out of the ground state, though where the hole pulls an empty level down, electrons can drift into it. Charges are Bader's, from critic2, and count the hole's own. They're only a rough guide to a shift, since a hole makes its atom's basin swell, and the border between two atoms of one element moves easily. So a species' gain of Bader electrons overstates what the hole draws from the slab, most of all where its atom is bonded to the surface. A bond here is a distance within about 0.4 Å of the sum of two covalent radii.", "scale": "The calculation gives only differences, so each functional is made to match one measured line of each element, which no shift depends on: F 1s at 694.31 eV in HF gas (as given by Beach, 1985); N 1s at 405.52 eV in NH3 gas (as given by Jana and Herbert, 2023); Al 2p3/2 at 72.7 eV from the Fermi level in aluminium (as given by Preobrajenski et al., 2021), with HSE06 made to match r²SCAN on AlCl3 gas instead. ", "known_errors": "Our lab check was on OH, water and small molecules on oxides, half of them on TiO₂. r²SCAN missed 14 measured shifts between two lines of one element in one sample by 0.30 eV on average, or 11% of their mean size (HSE06 by 0.31 eV and PBEsol by 0.29 eV), and by 1.1 at most, and had the right sign in 14 of the 14 of 0.2 eV or more. It missed 4 distances between lines of unlike elements by 0.34 eV on average, or 0.16% (HSE06 by 0.26 eV and PBEsol by 0.53 eV), and by 0.5 at most. That met our own marks. It had no case like this one, with such a species on this sort of substrate, so these values' errors may be larger. The scale of Al is set in a metallic crystal, and carries over to other materials less well. On such scales r²SCAN's binding energies of gases were off from measurements by -0.1 to +0.1 eV for Sn, -1.2 to -0.3 eV for Ti, -1.1 to -0.3 eV for Cr, +0.3 to +0.4 eV for Fe and +0.2 to +0.9 eV for Co (at most 0.3%), and no other element was tested. A distance between such a line and another element's has that error too, and shifts between like compounds should be surer. On the molecules by which we chose the PAW files, r²SCAN's shifts differed on average from those of all-electron PySCF, whose whole core relaxes, by 0.03 eV for F (3%; 8 molecules; 0.01 eV in the final-state part alone), 0.04 eV for N (1%; 8 molecules; 0.02 eV in the final-state part alone) and 0.15 eV for Al (6%; 6 molecules; 0.09 eV in the final-state part alone). In tests on a few insulators and semiconductors, a line moved by 0.03 eV on average and 0.16 at most with the holes twice as far apart, at the same coverage (21 holes, in PBEsol); by 0.03 eV on average and 0.10 at most with a thicker slab (9 holes, in PBEsol); by 0.01 eV on average and 0.08 at most with a finer k-mesh (15 holes, in PBEsol); by 0.03 eV on average and 0.13 at most with a cutoff of 600 eV and exact projectors (9 holes, in r²SCAN). Between our thin slabs of one compound, the distance of the substrate's own lines from each other varies by up to about 0.4 eV (0.7 in SrTiO₃). No shift of a surface species from a free molecule was checked against measurements, and such a one also has the error of the face's vacuum level. The lines are for this coverage, and include the field of the species in the other cells. In three PBEsol tests outside metals, a quarter of the coverage moved a line by 0.14 to 0.37 eV, or 14 to 27% of the species' change to the vacuum level. A line also depends on its structure: bonds 0.02 Å shorter moved one molecule's Hf 4f by 0.22 eV.", "substrate": {"about": "Its own lines are of a hole on one atom near the clean slab's middle, which is only 6 Å under its outermost atoms, moved by their initial-state shifts to the mean of that element's atoms there.", "binding_energy_eV": {"Al 2p3/2": {"r²SCAN": 77.44, "HSE06": 77.36, "PBEsol": 77.21}, "N 1s": {"r²SCAN": 400.87, "HSE06": 400.94, "PBEsol": 400.94}}, "electronic_permittivity_in_the_slab's_middle_in_r²SCAN": 4.1, "change_of_the_vacuum_level_from_the_clean_face's_in_r²SCAN_eV": 0.39}, "lines": [{"line": "F 1s", "atom": "F1", "which_is": "F (which has no bond to the surface)", "atoms_like_it_with_itself": 1, "hydrogen_bonds": ["accepted from N, 1.67 Å from the H", "accepted from N, 1.93 Å from the H", "accepted from N, 1.46 Å from the H"], "height_over_the_clean_face's_outermost_heavy_atom_ang": 0.5, "binding_energy_eV": {"r²SCAN": 686.82, "HSE06": 686.66, "PBEsol": 686.91}, "shifts": [{"from": "free HF's F bonded to H", "eV": {"r²SCAN": -7.49, "HSE06": -7.65, "PBEsol": -7.4}, "initial-state_part_in_r²SCAN_eV": -3.86, "final-state_part_in_r²SCAN_eV": -3.63}], "in_r²SCAN": {"bader_charge_without_and_with_the_hole_e": [-0.83, -0.02], "species'_gain_of_bader_electrons_with_the_hole": 0.2, "correction_for_the_hole's_images_already_included_eV": 3.9}}, {"line": "N 1s", "atom": "N2", "which_is": "surface N bonded to 3 H and Al", "atoms_like_it_with_itself": 1, "bond_lengths_ang": {"H": [1.02, 1.04, 1.08], "Al": [1.92]}, "hydrogen_bonds": ["donated to N, 1.97 Å from the H", "donated to F, 1.46 Å from the H"], "height_over_the_clean_face's_outermost_heavy_atom_ang": 0.1, "binding_energy_eV": {"r²SCAN": 403.85, "HSE06": 403.9, "PBEsol": 403.72}, "shifts": [{"from": "the substrate's own line", "eV": {"r²SCAN": 2.99, "HSE06": 2.96, "PBEsol": 2.77}, "initial-state_part_in_r²SCAN_eV": 1.56, "final-state_part_in_r²SCAN_eV": 1.43}], "in_r²SCAN": {"bader_charge_without_and_with_the_hole_e": [-1.54, -1.42], "correction_for_the_hole's_images_already_included_eV": 3.85}}], "agreement_of_the_functionals": {"shifts_whose_sign_they_agree_on": 2, "shifts_whose_sign_they_disagree_on": 0, "their_mean_span": "0.23 eV, or 4% of the shifts' mean size"}, "clean_face's_top_atoms'_binding_energies_in_r²SCAN_eV": ["N bonded to 2 H and Al, 0.0 Å deep: 401.86", "N bonded to H and 3 Al, 1.8 Å deep: 401.85", "N bonded to 4 Al, 2.7 Å deep: 400.91"], "structure": {"about": "In Å, with z along the outward normal. The atoms with lines are numbered, and the rest of the species and the slab's nearest atoms follow.", "cell_ang": [[10.556, 0.0, 0.0], [-4.685, 8.773, 0.0], [0.0, 0.0, 25.0]], "atoms": ["F1 0.00 0.00 0.00", "N2 0.15 2.51 -0.39", "H -0.54 2.95 0.21", "H 1.09 2.87 -0.15", "H 0.10 1.45 -0.14", "H 0.98 0.22 -1.34", "Al -0.20 2.85 -2.25", "H -1.81 0.65 -0.02", "H -1.52 -1.03 -1.33", "H 1.85 -1.61 0.19", "N 1.27 0.12 -2.34", "N -2.62 1.13 -0.42", "N 2.74 3.92 -0.42", "H -1.33 4.87 -1.38", "N -1.09 4.51 -2.31", "N -1.47 -1.35 -2.31", "N 1.45 3.08 -3.12", "H 2.41 4.62 0.22", "Al -0.40 -0.06 -3.16", "N -1.28 1.60 -3.13", "N 2.47 -2.03 -0.49", "H 0.70 -3.31 -0.16", "Al 2.17 -1.54 -2.22", "Al 2.56 4.33 -2.21", "H -3.17 1.55 0.31", "H -0.87 -3.43 0.23"]}, "run_times": ["the ground state of a slab in VASP, in PBEsol and then r²SCAN and then HSE06, with its answer to a field (146 atoms): 812 s on 16 vCPUs (AMD EPYC).", "a core hole of a slab in VASP, in PBEsol and then r²SCAN and then HSE06, 2 runs (146 atoms): 410 to 475 s each on 16 vCPUs (AMD EPYC)."]}